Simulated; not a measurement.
{"formula": "Hf6CoTe2", "space_group": "P-62m", "property": "orbital make-up of the electronic states", "method": {"name": "r²SCAN, with Löwdin's projections of the states", "program": "our DFT code", "known_error": "In our tests on 61 crystals, our DFT code and VASP agreed within 0.05 eV on a centre and 1 point on a share nine times in ten, but another choice of orbitals often changes a share by 10 to 60% of itself, and typically moves a centre by 0.1 eV, or by 0.3 for an early metal's d and 0.7 for a metal's p."}, "notes": ["Our DFT code projects the states on free atoms' orbitals, made orthogonal by Löwdin's method, and our own script averages over energy, so counts and shares are approximate.", "A shell's centre is the mean energy of the middle 80% of its filled states, over all its element's atoms, and its marks are the means around their 10% and 90% points. Its count includes its share of the bonds, so a formally empty shell has one too.", "Energies are from the Fermi level, and states are counted down to −12 eV, or −17 for Hf 5d, Te 5s and Te 5p. A shell may have gaps between its marks, so its centre is a mean and needn't be a level. Weight in a distant band can pull a mark far out, and the centre too.", "Densities of states are of both spins, and are converged to about 5%, except beside narrow peaks and in dips. Those at the Fermi level are averaged over about 0.1 eV, so beside a steep edge they take in its tail.", "The rest of the states lies in shells that aren't named, such as most elements' outer s, or in no orbital, as between the atoms. Most metals' empty p shells aren't projected on, so their neighbours' counts and shares take in part of that weight.", "These states are calculated without spin–orbit coupling, which would split Hf 5d and Te 5p."], "caution": "The crystal's structure or ground state is in some doubt; see the notes after the results.", "structure": {"cell": {"a": 7.68, "c": 3.576}, "sites": [["Hf", "3f", 0.4014, 0, 0], ["Hf", "3g", 0.7626, 0, 0.5], ["Co", "1a", 0, 0, 0], ["Te", "2d", "1/3", "2/3", 0.5]], "relaxed_in": "r²SCAN", "starting_structure": "a calculated one from the Alexandria database"}, "values": {"filled_shells": {"Hf 5d": {"electrons_per_atom": 3.2, "centre_eV": -2.24, "lower_mark_eV": -6.1, "upper_mark_eV": -0.5}, "Co 3d": {"electrons_per_atom": 7.8, "centre_eV": -2.13, "lower_mark_eV": -3.0, "upper_mark_eV": -0.8}, "Te 5s": {"electrons_per_atom": 1.5, "centre_eV": -13.61, "lower_mark_eV": -14.2, "upper_mark_eV": -10.7}, "Te 5p": {"electrons_per_atom": 4.1, "centre_eV": -5.52, "lower_mark_eV": -7.2, "upper_mark_eV": -2.9}}, "states_at_the_fermi_level_per_eV_per_atom": 0.48, "mean_states_per_eV_per_atom_in_ranges_from_the_fermi_level": {"−1.5 to 0 eV": 0.78, "−0.3 to 0 eV": 0.52, "0 to 0.3 eV": 0.52, "0 to 1.5 eV": 0.77}, "shares_at_the_fermi_level_percent": {"Hf 5d": 79, "Co 3d": 11, "Te 5p": 2, "the rest": 8}, "states_at_the_fermi_level_per_eV_per_atom_of_its_element": {"Hf 5d": 0.57, "Co 3d": 0.47, "Te 5s": 0.01, "Te 5p": 0.036}}, "ground_state": {"method": "r²SCAN", "program": "our DFT code", "energy_above_hull_meV_per_atom": 6, "magnetic_order": "antiferromagnetic", "kind_of_order_is_decided_in_this_method": false}, "notes_on_the_results": {"notes": ["Within 1.5 eV of the Fermi level the density of states, per eV and atom and averaged over about 0.1 eV, is highest (1.15) at +1.30 eV. Within 1.5 eV of the Fermi level it is lowest (0.48) at +0.05 eV.", "The remaining notes are on the crystal's structure and ground state.", "The magnetic order is undecided, since the lowest states are too close to rank with confidence. DFT often gives a metal weak moments that the real one lacks, so this one's may not be real."]}, "run_times": {"this_property": ["Our DFT code, r²SCAN single point with density of states, 3 runs (18 atoms, 11×11×11 k-mesh for the density of states, spin-polarised): from 13 min (6×6×6 k-mesh) to 32 min (9×9×9 k-mesh) on 16 vCPUs (AMD EPYC), summing to 65 min."]}}